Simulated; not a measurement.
{"formula": "RbTl3Np2Se6", "space_group": "C2/m", "property": "magnetic ordering temperature, exchange couplings and magnons", "method": {"name": "r²SCAN linear response, with a classical Monte Carlo", "program": "The DFT code and UppASD 6.0.2", "known_error": "Our tests had too few crystals with such spins to give its error."}, "notes": ["These values belong to the calculated collinear order, which may well not be the real one, and another order would have others.", "The spins are turned slightly, with all the electrons free to relax, and the energy is mapped on E = −Σ J e·e over pairs of unit vectors, so a positive J favours parallel spins.", "The response is on a k-mesh of 54 points, with 252 empty bands and a smearing of 0.05 eV.", "The Curie–Weiss temperature is much rougher than an ordering temperature, and can have the wrong sign where couplings compete.", "With the same couplings, quantum spins S would have mean-field and Curie–Weiss temperatures (S + 1)/S times as large as these classical ones.", "The remaining notes are on the crystal's structure and ground state.", "A partly filled 5f shell has several states in r²SCAN, and a calculation can end in one that is up to 0.1 eV per atom above the lowest, with another gap and another ranking of the magnetic orders.", "The ground state's moments on neptunium are the spins alone, without the orbital moments that spin–orbit coupling brings. The real moments on neptunium, and their order, may be quite different, or they may vanish.", "r²SCAN puts the filled 5f levels of neptunium too high and the empty ones too low, so the real gap may be much wider than r²SCAN's.", "With spin–orbit coupling a gap in r²SCAN+rVV10 is usually too narrow, so it needn't be nearer the real one than the gap without.", "r²SCAN+rVV10 can choose the wrong magnetic order, or give one to a crystal that really has none."], "caution": "Some of these results are doubtful; see the notes after them.", "values": {"neel_temperature_K": null}, "structure": {"cell": {"a": 19.61, "b": 4.278, "c": 9.118, "beta": 102.88}, "sites": [["Rb", "2a", 0, 0, 0], ["Tl", "2c", 0, 0, 0.5], ["Tl", "4i", 0.3435, 0, 0.1685], ["Np", "4i", 0.3257, 0, 0.6653], ["Se", "4i", 0.176, 0, 0.557], ["Se", "4i", 0.1834, 0, 0.1298], ["Se", "4i", 0.4643, 0, 0.7205]], "relaxed_in": "r²SCAN+rVV10", "starting_structure": "a calculated one from the Alexandria database"}, "ground_state": {"method": "r²SCAN+rVV10", "program": "dft", "energy_above_hull_meV_per_atom": 49, "magnetic_order": "antiferromagnetic"}, "notes_on_the_results": {"notes": ["Because of the f moments of Np, none of the figures below is given as a value.", "In this calculation it is an insulator, with a gap of 0.46 eV. That is judged on a k-mesh, between whose points so narrow a gap may close. Its spins are Np 3.02 μB, with what they induce around them. Spin–orbit coupling is left out, and the functional describes the f moments of Np badly, so what follows may be far from the truth.", "The chief couplings in meV, each with the first atom's number of such neighbours and how their spins lie: Np–Np +1.95 (2 at 4.28 Å, parallel), +3.11 (2 at 4.30 Å, opposed), +0.09 (2 at 7.42 Å, opposed), −0.31 (1 at 8.06 Å, opposed), −0.37 (2 at 9.12 Å, opposed), −0.04 (2 at 9.12 Å, opposed). They are chosen by strength, number and nearness, and the strongest left out is Np–Np −0.16 (1 at 12.45 Å, opposed).", "All of one atom's couplings add up to: Np −1.30 meV. In such a sum each counts as positive where it favours this order. The model fades them out between 7 and 14 Å, and each sum is of the faded ones, though the chief couplings are given whole. In the model, parallel spins lie 5.5 meV per spin below this order, with the structure held.", "Cooled in UppASD, the model ends in another collinear order, 6.4 meV per spin below this order. In that state the Np–Np pairs at 4.30 Å that are opposed in this order have a mean cosine of +1.00, and the Np–Np pairs at 9.12 Å that are opposed in this order have a mean cosine of 0.00.", "In a classical Monte Carlo (UppASD) the cooled state orders at 21 K, against 45 K in mean field. That state isn't the collinear order that was calculated. Couplings from small turns may not hold so far from the calculated order, so they suggest only that turning some spins would lower it. The Curie–Weiss temperature is +37 K for these classical spins.", "In our tests this response put near neighbours' couplings up to about 4 meV too far in favour of the order that it started from. With couplings as weak as these, that can decide whether the order is stable, and raise its temperature and its magnons' energies and speeds.", "The remaining notes are on the crystal's structure and ground state.", "The ground state's band edges weren't searched for again with spin–orbit coupling, so its gap with that may be too wide."]}, "run_times": {"this_property": ["r²SCAN single point (24 atoms, 40 k-points, spin-polarised, light settings): 3.6 min on 16 vCPUs (AMD EPYC).", "r²SCAN single point with exchange couplings (24 atoms, 54 k-points, spin-polarised): 25 min on 32 vCPUs (Intel Xeon).", "UppASD, classical Heisenberg Monte Carlo temperature scan with the model's ground state (4 spins and 122 couplings per cell, supercells of some thousands of spins): 89 s on 16 vCPUs (AMD EPYC).", "Together these used 15 vCPU-hours."]}}